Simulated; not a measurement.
{"film": "amorphous Ga–Zn oxide (Ga:Zn = 1:5)", "defect": "an oxygen vacancy", "series": "Oxygen vacancies in amorphous Ga–Zn oxide (Ga:Zn = 1:5), from site to site", "method": "Plane-wave PAW DFT in our DFT code, at the one k-point (¼, ¼, ¼) and at the film's own fixed lattice. r²SCAN found the structures, with the middle of a smooth cutoff at 330 eV in the searches and then at 540 eV. HSE06, DD-PBE0 and HISS are single points at those structures, at 510 eV. DD-PBE0 has 1/ε∞ = 0.288 of exact exchange, by the film's calculated ε∞, and HISS is a double range-separated hybrid. An even number of electrons was relaxed without spin, and then tested for a lower magnetic state in r²SCAN, but in the hybrids only at saddles with a narrow gap. \"HSE06, relaxed\" is no single point, but has each structure converged again in HSE06. At each charge DFT relaxed starting structures about the site, and for a full shell that stayed there a learned potential proposed more. The lowest form at the site was taken, which needn't be the lowest in the cell. Where hops were searched, it then settled, step by step, into any lower minimum that it reaches with its electrons kept, either over less than 0.2 eV or, if that minimum is no hop away, by a way no higher than its lowest hop. Values are for the settled form unless they say otherwise. A vacancy lies at that O site of the perfect film which is left over when all O are matched to those by the least movement, so it can move while trapped electrons stay on some of the same metals. An ionised one often settles at another site, and its main level then includes that move. Annealing, which wasn't done, would let an ionised one find lower sites and the glass close up further about it, and so raise its levels. A formation energy has the Fermi level at the conduction edge, counts O from ½O₂ and H from ½H₂ at rest, and has Kumagai and Oba's correction for a charge's images. A level (q/q′) is the Fermi level at which those charges tie. Levels are counted from the same method's conduction edge in the perfect cell, with its atoms at rest, so a negative one is in the gap and a positive one in the band. That edge is at Γ, from a 2×2×2 mesh. Electrons that spread over more than a quarter of the atoms are the band's, and give no value. Atoms' shares and charges, lengths and harmonic wavenumbers are r²SCAN's. A free energy adds the ideal gas and three modes for each atom that comes or goes, and no other change in the film's vibrations or edges. To see whether the glass itself had relaxed, each full shell's form was undone, with any missing O put back in the best of up to 25 holes. A form one hop away wasn't, and may include such a gain. It's the end of one of the lowest few hops, and others may end lower. In, Ga and Zn count as bonded to O within 2.65, 2.35 and 2.5 Å, and to H within 2.45, 2.2 and 2.25. A bond to O is broken or made if it passes that by 0.15 Å on both sides. Coordinates are in Å from the O, the vacant site, the H or the middle of two H.", "film's_making": "The film is modelled by 7 cubic, periodic and stoichiometric cells of 150 atoms, with no surface and no hydrogen of their own. A learned potential cooled each from a melt, at 30 K/ps from 1,900 to 700 K, at no pressure. Most compositions were cooled more slowly, but those like this one then tend to crystallise. 1 more of this film's cells was dropped for beginning to crystallise. r²SCAN relaxed the cells to zero pressure, though a cube keeps a shear stress of about 1 GPa, and aged them: it put a vacancy (neutral, and +2) or a proton at each O, or a hydride beside each metal atom, relaxed, undid that and relaxed again, and kept any form that was over 0.04 eV lower with no O–O or metal–metal bond. A wider search can still find lower ones. A sputtered or ALD film isn't made so, and its structure may differ.", "known_errors": "At 34 sites r²SCAN's search was repeated with twice the effort and another seed. Of their 60 forms, 49 kept their energy within 0.05 eV. Seven came out lower, by up to 0.4 eV (about 30% of r²SCAN's gap), and four higher, by up to 0.75. Forms in five compositions were relaxed again in cells eight times as large, in r²SCAN at the lower cutoff and with no new search. Some bare vacancies then gave their electrons to the band, and fell by 0.4 to 1.5 eV (30% of r²SCAN's gap or more), so the small cell can hold forms that a film wouldn't. They were all three neutral ones whose filled level lay within 0.3 eV of the conduction edge, three of 13 from there to 0.7, and seven of nine at +1 within 0.6, but none of 13 deeper forms. With electrons kept at the defect, 39 levels moved by 0.05 eV (root mean square; 4% of that gap), and 81 formation energies by 0.06, but 20 others, in which more than five atoms move over 0.5 Å, by 0.18 (15%). At the same structures, 16 r²SCAN levels differed in VASP by 0.04 eV, and 40 formation energies by 0.07 (root mean squares; 3 and 5% of the gap). From each method's conduction edge, 29 levels lay on average 0.57 eV higher in r²SCAN than in the RPA with G₀W₀'s edge, and 0.40 higher in HSE06 (19 and 14% of G₀W₀'s gap). DD-PBE0's and HISS's differed from the RPA's by 2 and 5% of it (root mean squares), though their gaps are 17% wider. Where the ionised vacancy barely stays at its site, how far it settles depends on the search. ", "lab_check": "We found no measured thermodynamic level or formation energy of this defect in an amorphous film, so those and their trends with composition are unchecked. In crystalline ZnO, each method makes the vacancy deep, with no stable +1 charge, as is observed. Its filled level's depth there was 32% (1.0 eV) less than its absorption peak's energy in HSE06, which misses our bar of 0.8 eV, and 9 to 11% less in DD-PBE0 and HISS. With no bar set, 53 neutral vacancies' filled levels in amorphous InGaZnO₄ were compared with the mean optical depths of states in two sorts of transistor, which were put down to vacancies only by comparison with DFT. On average HSE06's were 17 and 31% too shallow, DD-PBE0's 36 and 13% too deep, and HISS's within 15%. HSE06's gap of amorphous InGaZnO₄ is 21% under measured ones, and DD-PBE0's and HISS's are 8 to 9% over.", "cell": {"atoms": "Ga12 Zn60 O78", "side_Å": 12.34, "film's_density_g/cm³": 5.27}, "site": "cell 5, site 117 (Zn4), an O that was chosen at random, apart from its cell's others", "that_O_in_the_perfect_film": {"its_metals_(and_how_many_O_each_has)": "Zn at 1.90 Å (4 O), Zn at 1.95 Å (4 O), Zn at 1.99 Å (4 O), Zn at 2.06 Å (4 O)", "Bader_charge_e": -1.29, "electron's_potential_energy_over_the_mean_at_O_eV": -0.23, "atoms_within_3.5_Å_xyz": "O 0.00 0.00 0.00; Zn -0.26 0.55 1.80; Zn -0.17 -1.94 -0.02; Zn -0.62 1.13 -1.52; Zn 1.91 0.11 -0.78; O 1.34 1.47 -2.08; O 2.66 0.93 0.76; O -2.38 0.32 -1.72; Zn -3.02 0.60 0.30; O -1.31 -2.49 -1.54; Zn 1.72 2.61 0.98; O 2.63 -1.58 -1.16; O -2.24 1.28 2.04; O -0.13 -0.76 3.22; O -1.75 -2.46 1.36; O 0.91 -2.97 1.24; O 0.41 2.32 2.43"}, "cell's_gap_eV": {"r²SCAN": 1.3, "HSE06": 2.52, "DD-PBE0": 3.59, "HISS": 3.4, "HSE06, relaxed": 2.54}, "calculated_static_permittivity_in_the_correction": 11.1, "charges": [{"charge": "+2", "starting_structures": "29, of which 6 went to another place or bonding", "has_settled_at_another_O_site": {"its_metals_(and_how_many_O_each_has)": "Zn at 1.86 Å (4 O), Zn at 1.93 Å (4 O), Zn at 1.96 Å (4 O), Zn at 2.16 Å (4 O)", "Bader_charge_e": -1.28, "electron's_potential_energy_over_the_mean_at_O_eV": 0.07}, "from_the_chosen_site_Å": 3.31, "film's_change": {"furthest_move": "Ga by 1.90 Å", "move_over_0.5_Å": "1 Ga, 12 Zn and 15 O", "bonds_broken": "1 Ga–O and 13 Zn–O", "bonds_made": "1 Ga–O and 15 Zn–O"}, "atoms_within_3.5_Å_xyz": "Zn -1.14 0.88 0.58; O 0.45 1.63 -0.64; Zn 0.91 -1.36 0.89; O -0.25 -0.17 1.86; Zn -1.04 -0.05 -1.98; O 2.41 -0.66 -0.13; Zn 1.86 0.58 -1.61; O -2.24 1.26 -1.15; O 0.58 -0.10 -2.98; Zn 1.27 2.73 0.69; O -1.98 -1.72 -1.89; O -1.23 -2.93 0.61; Zn -1.00 2.97 -1.16; O 2.32 1.68 1.94", "formation_energy_eV": {"r²SCAN": 3.59, "HSE06": 3.99, "DD-PBE0": 5.0, "HISS": 5.22, "HSE06, relaxed": 3.98}, "of_which_the_images'_correction_in_r²SCAN_eV": 0.34, "formation_energy_at_the_chosen_site,_before_it_settles_eV": {"r²SCAN": 3.86, "HSE06": 4.27, "DD-PBE0": 5.29, "HISS": 5.53, "HSE06, relaxed": 4.27}}, {"charge": "+1", "starting_structures": "7, of which 1 gave electrons to the conduction band", "trapped_electrons": {"of_the_highest_filled_level": "Zn with 3 O has 34% (and gains 0.43 e), Zn with 4 O has 5% (and gains 0.06 e), Zn with 4 O has 5% (and gains 0.04 e)", "closest_of_those_metals": "Zn–Zn at 2.94 Å, against 3.14 in the perfect film"}, "film's_change": {"furthest_move": "O by 0.98 Å", "move_over_0.5_Å": "1 O and 4 Zn", "bonds_broken": "3 Zn–O", "bonds_made": "5 Zn–O"}, "trapped_electrons'_Kohn–Sham_level_eV": {"r²SCAN": -0.58, "HSE06": -1.1, "DD-PBE0": -2.02, "HISS": -1.54, "HSE06, relaxed": -1.13}, "formation_energy_eV": {"r²SCAN": 4.48, "HSE06": 4.62, "DD-PBE0": 5.14, "HISS": 5.36, "HSE06, relaxed": 4.63}, "of_which_the_images'_correction_in_r²SCAN_eV": 0.11}, {"charge": "0", "starting_structures": "39", "trapped_electrons": {"of_the_highest_filled_level": "Zn with 3 O has 8% (and gains 0.46 e), Zn with 3 O has 6% (and gains 0.37 e), Zn with 3 O has 6% (and gains 0.34 e)", "closest_of_those_metals": "Zn–Zn at 2.64 Å, against 3.08 in the perfect film"}, "film's_change": {"furthest_move": "Zn by 0.42 Å"}, "atoms_within_3.5_Å_xyz": "Zn -0.57 1.02 -1.11; Zn -0.26 0.51 1.55; Zn -0.21 -1.67 0.05; Zn 1.87 0.05 -0.77; O 1.36 1.44 -2.01; O 2.61 0.89 0.78; O -2.33 0.29 -1.65; O -1.23 -2.41 -1.49; Zn -3.07 0.58 0.35; O -0.14 -0.69 3.10; O 0.91 -2.88 1.18; O -1.73 -2.41 1.33; Zn 1.70 2.60 0.99; O -2.25 1.29 2.05; O 2.65 -1.59 -1.19; O 0.39 2.25 2.41; O -1.05 2.86 -1.38", "trapped_electrons'_Kohn–Sham_level_eV": {"r²SCAN": -1.33, "HSE06": -2.23, "DD-PBE0": -3.22, "HISS": -2.88, "HSE06, relaxed": -2.12}, "formation_energy_eV": {"r²SCAN": 3.8, "HSE06": 3.65, "DD-PBE0": 3.75, "HISS": 4.13, "HSE06, relaxed": 3.63}}], "level_(+2/0)_from_the_conduction_edge_eV": {"r²SCAN": 0.11, "HSE06": -0.17, "DD-PBE0": -0.63, "HISS": -0.54, "HSE06, relaxed": -0.18}, "stable_charge_at_the_conduction_edge,_before_any_hop": {"r²SCAN": "+2", "HSE06": "0", "DD-PBE0": "0", "HISS": "0", "HSE06, relaxed": "0"}, "those_methods_agree_on_it": false, "levels_with_every_charge_at_the_chosen_site_eV": {"(+2/0)": {"r²SCAN": -0.03, "HSE06": -0.31, "DD-PBE0": -0.77, "HISS": -0.7, "HSE06, relaxed": -0.32}, "(+2/+1)": {"r²SCAN": 0.62, "HSE06": 0.36, "DD-PBE0": -0.14, "HISS": -0.17, "HSE06, relaxed": 0.36}, "(+1/0)": {"r²SCAN": -0.67, "HSE06": -0.97, "DD-PBE0": -1.4, "HISS": -1.23, "HSE06, relaxed": -1.0}}, "correlation_energy_U_there,_the_second_electron's_level_less_the_first's_eV": {"r²SCAN": -1.29, "HSE06": -1.33, "DD-PBE0": -1.25, "HISS": -1.06, "HSE06, relaxed": -1.36}, "notes": ["At charge +2, the film doesn't go back once the defect is undone, but in r²SCAN stays 0.28 eV over where it began.", "At charge +1, in r²SCAN, the highest filled level lies over the conduction edge or within 0.6 eV of it, so in a larger cell the band may take its electrons."], "note_on_the_runs": "A run of rough relaxations has up to four, with the time of all and the steps of the longest.", "run_times": ["rough r²SCAN relaxations of a search, in our DFT code, 48 runs (149 to 150 atoms): 62 to 3,098 s each on 4 vCPUs (AMD EPYC, Intel Xeon).", "relaxations with a learned potential, and not DFT, 2 runs (149 atoms): 5 s each on one shared H100.", "r²SCAN relaxation and single point, in our DFT code, 7 runs (149 to 150 atoms): 125 to 536 s each on 8 vCPUs (AMD EPYC, Intel Xeon).", "single points in HSE06, DD-PBE0, HISS, with the search for lower states, in our DFT code, 4 runs (149 to 150 atoms): 496 to 2,677 s each on 16 vCPUs (AMD EPYC, AMD EPYC 9R45, Intel Xeon 6975P-C, Intel Xeon Platinum 8488C).", "HSE06 relaxation and single point, in our DFT code (149 atoms): 20 s on one H100.", "single points in HSE06, DD-PBE0, HISS, with the search for lower states, in our DFT code (149 atoms): 41 s on one H100.", "HSE06 relaxation and single point, in our DFT code, 4 runs (149 to 150 atoms): 288 to 1,387 s each on 16 vCPUs (AMD EPYC, AMD EPYC 9R45, Intel Xeon 6975P-C).", "the molecule O₂ in each method, in our DFT code (2 atoms): 270 s on 8 vCPUs (AMD EPYC).", "r²SCAN force constants by finite differences, in our DFT code (150 atoms): 154 s on 8 vCPUs (AMD EPYC).", "single points in r²SCAN, HSE06, DD-PBE0, HISS, with the search for lower states, in our DFT code (150 atoms): 4,962 s on 16 vCPUs (Intel Xeon).", "single points in HSE06, with the search for lower states, in our DFT code (150 atoms): 33 s on one H100."]}